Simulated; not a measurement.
{"formula": "NpOCl2", "space_group": "Immm", "property": "Mössbauer parameters", "of": {"nucleus": "237Np"}, "method": {"name": "r²SCAN+rVV10", "program": "dft", "known_error": "In our tests its isomer shifts missed 6 measured ones by 6 mm/s on average, of a range of 92."}, "notes": ["The parameters are for atoms at rest. They are calculated with harder PAW data than usual. Velocities are for the γ ray of 59.54 keV. The coupling is eQVzz, for the ground level's tabulated quadrupole moment Q of +3886 mb (Stone, IAEA, INDC(NDS)-0833, 2021).", "The isomer shift is against NpAl₂, from the density at the nucleus by a straight line that is fitted to the measured shifts of 6 sites. So few sites, of which only one is in a metal, make the known error itself unsure. The one of Np(VI) was missed by 16 mm/s when it was left out of the fit. We haven't compared this nucleus's calculated couplings with measured ones.", "Spin–orbit coupling is left out, which can move the gradients at and beside Np. In our tests it moved some heavy elements' by next to nothing, and Bi's in Bi₂Se₃ by over half.", "The gradients are those of the magnetic state, whose order, uneven filling of the orbitals or slight distortion can give a site a gradient or an asymmetry that the structure's symmetry forbids.", "The remaining notes are on the crystal's structure and ground state.", "A partly filled 5f shell has several states in r²SCAN, and a calculation can end in one that is up to 0.1 eV per atom above the lowest, with another gap and another ranking of the magnetic orders. An order of the 5f electrons can distort a crystal far more here than it really does: in our tests it strained a cubic one by 3.5%.", "The ground state's moments on neptunium are the spins alone, without the orbital moments that spin–orbit coupling brings. The real moments on neptunium, and their order, may be quite different, or they may vanish.", "r²SCAN puts the filled 5f levels of neptunium too high and the empty ones too low, so the real gap may be much wider than r²SCAN's, as it was by 1.5 to 2 eV in our tests of three dioxides.", "With spin–orbit coupling a gap in r²SCAN+rVV10 is usually too narrow, so it needn't be nearer the real one than the gap without.", "r²SCAN+rVV10 can choose the wrong magnetic order, or give one to a crystal that really has none."], "caution": "The crystal's structure or ground state is in some doubt; see the notes after the results.", "values": {"sites": {"Np": {"isomer_shift_mm_per_s": -2, "quadrupole_coupling_mm_per_s": null}}}, "structure": {"cell": {"a": 4.12, "b": 4.237, "c": 10.906}, "sites": [["Np", "2a", 0, 0, 0], ["O", "2b", 0, 0.5, 0.5], ["Cl", "4j", 0.5, 0, 0.3408]], "relaxed_in": "r²SCAN+rVV10", "starting_structure": "a calculated one from the Open Quantum Materials Database"}, "ground_state": {"method": "r²SCAN+rVV10", "program": "dft", "energy_above_hull_meV_per_atom": 70, "magnetic_order": "antiferromagnetic", "kind_of_order_is_decided_in_this_method": false}, "notes_on_the_results": {"notes": ["At Np the calculation gives a quadrupole coupling eQVzz of −88.00 mm/s, from Vzz = −45.0 along a (towards a neighbouring O) and η = 0.48, with Vzz in 10²¹ V/m².", "No quadrupole coupling is given as a value, since the f shell may be partly filled, and this calculation can't be relied on for which of its orbitals are filled.", "No hyperfine field is given, since at Np it usually comes mostly from the 5f electrons' orbital moment, which needs spin–orbit coupling.", "The remaining notes are on the crystal's structure and ground state.", "The crystal's relaxation began in space group C2/m with 4 atoms in the primitive cell, and ended within 0.03 Å of the higher symmetry of space group Immm.", "The crystal lies 70 meV per atom above another structure of this formula, one built by analogy with a form of PaOCl₂, in space group Pbam.", "Its orders lie further apart than couplings of spins could put them, mostly by their fillings of the 5f orbitals, so the order is in doubt."]}, "run_times": {"this_property": ["r²SCAN+rVV10 single point with electric field gradients (8 atoms, 216 k-points, spin-polarised, 800 eV cutoff): 3.0 min on 16 vCPUs (AMD EPYC)."]}}